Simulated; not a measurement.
{"formula": "C15H15BF4N2", "space_group": "P2_1", "property": "band gap", "method": {"name": "HSE06, without phonons or spin–orbit coupling, but for the values that name the coupling", "program": "dft", "known_error": ""}, "notes": ["HSE06's band edges were sought on its k-mesh, at points where the ground state's bands lie at or near their edges, and where its own levels pointed to a narrower gap. So a place that symmetry doesn't fix is usually taken from those bands, and is only rough.", "Coordinates of k are in the reciprocal axes of the conventional cell."], "values": {"band_gap_eV": 3.7, "gap_type": "indirect", "valence_top_at": "Γ", "conduction_bottom_at": "zone-boundary point k = (0.5, 0, 0)", "least_direct_gap_eV": 3.88, "least_direct_gap_at": "near k = (0.21, 0, −0.13)", "band_gap_with_spin_orbit_eV": 3.7}, "structure": {"cell": {"a": 6.195, "b": 11.294, "c": 9.631, "beta": 103.85}, "sites": [["C", "2a", 0.017, 0, 0.3548], ["C", "2a", 0.0618, 0.0463, 0.6058], ["C", "2a", 0.0779, 0.3671, 0.8538], ["C", "2a", 0.1385, 0.6105, 0.4307], ["C", "2a", 0.1446, 0.9894, 0.4969], ["C", "2a", 0.1776, 0.5637, 0.6792], ["C", "2a", 0.1854, 0.033, 0.1526], ["C", "2a", 0.1796, 0.0364, 0.7519], ["C", "2a", 0.2553, 0.6195, 0.571], ["C", "2a", 0.2485, 0.3073, 0.3859], ["C", "2a", 0.3298, 0.3598, 0.2797], ["C", "2a", 0.3513, 0.9248, 0.5393], ["C", "2a", 0.373, 0.9753, 0.7905], ["C", "2a", 0.3762, 0.3134, 0.5269], ["C", "2a", 0.4655, 0.9198, 0.6855], ["H", "2a", 0.0027, 0.3221, 0.9301], ["H", "2a", 0.0567, 0.0967, 0.1069], ["H", "2a", 0.0895, 0.2623, 0.3614], ["H", "2a", 0.1371, 0.3036, 0.7867], ["H", "2a", 0.1084, 0.0787, 0.8318], ["H", "2a", 0.2007, 0.6509, 0.3456], ["H", "2a", 0.2161, 0.4216, 0.9097], ["H", "2a", 0.2351, 0.8919, 0.2905], ["H", "2a", 0.2421, 0.9857, 0.0699], ["H", "2a", 0.2365, 0.3557, 0.1692], ["H", "2a", 0.2708, 0.5724, 0.7891], ["H", "2a", 0.3251, 0.0768, 0.2239], ["H", "2a", 0.3238, 0.2703, 0.6141], ["H", "2a", 0.4089, 0.6691, 0.5991], ["H", "2a", 0.4612, 0.9683, 0.9015], ["B", "2a", 0.3443, 0.7168, 0.025], ["N", "2a", 0.0947, 0.9435, 0.2379], ["N", "2a", 0.4316, 0.8701, 0.4374], ["F", "2a", 0.1827, 0.7698, 0.9148], ["F", "2a", 0.2451, 0.6213, 0.0799], ["F", "2a", 0.4212, 0.7995, 0.1346], ["F", "2a", 0.4783, 0.1774, 0.0294]], "relaxed_in": "r²SCAN+rVV10", "starting_structure": "a measured one from the Crystallography Open Database"}, "ground_state": {"method": "r²SCAN+rVV10", "program": "dft", "energy_above_hull_meV_per_atom": 155, "band_gap_eV": 3.03, "magnetic_order": "none"}, "notes_on_the_results": {"notes": ["Spin–orbit coupling doesn't change the gap in r²SCAN on this structure, and so is taken not to change HSE06's.", "The remaining notes are on the crystal's structure and ground state.", "Its volume ends 6% smaller than in the measured structure from which it began. The calculation leaves out thermal and zero-point expansion."]}, "run_times": {"this_property": ["HSE06 single point with band energies (74 atoms, 12 k-points, bands at 7 k-points): 51 s on 32 vCPUs (Intel Xeon).", "r²SCAN single point, 2 runs (74 atoms): 8 s (20 k-points) and 23 s (60 k-points) on 16 vCPUs (AMD EPYC).", "r²SCAN single point with band energies, 3 runs (74 atoms, 20 k-points): from 17 s (bands at 20 k-points) to 1.8 min (bands at 69 k-points) on 16 vCPUs, summing to 2.5 min.", "r²SCAN+SOC single point with band energies (74 atoms, 20 k-points, with a search for the band edges over many further k-points): 5.0 min on 16 vCPUs (Intel Xeon).", "Together these used 2.6 vCPU-hours.", "Of these, the runs added for a study of the band edges with spin–orbit coupling (methods run: r²SCAN, r²SCAN+SOC) used 2.2 vCPU-hours.", "A calculation may also rest on runs that weren't added for it."]}}